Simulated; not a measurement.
{"formula": "Pd4SbAs", "space_group": "Cmc2_1", "property": "Mössbauer parameters", "of": {"nucleus": "121Sb"}, "method": {"name": "r²SCAN", "program": "dft", "known_error": "In our tests its isomer shifts missed 16 measured ones by 0.5 mm/s on average, and its quadrupole couplings missed 83 measured ones of various elements, three of them Sb's, by 10% in the median."}, "notes": ["The parameters are for atoms at rest. Velocities are for the γ ray of 37.13 keV. The coupling is eQVzz, for the ground level's tabulated quadrupole moment Q of −543 mb (Stone, IAEA, INDC(NDS)-0833, 2021).", "The isomer shift is against InSb, from the density at the nucleus by a straight line that is fitted to the measured shifts of 16 sites. In our tests that line put InSb itself at +0.47 mm/s, and not at zero. How well it ranks similar crystals hasn't been tested.", "Spin–orbit coupling is left out, which can move the gradients at and beside Sb. In our tests it moved some heavy elements' by next to nothing, and Bi's in Bi₂Se₃ by over half."], "caution": "The crystal's structure or ground state is in some doubt; see the notes after the results.", "values": {"sites": {"Sb": {"isomer_shift_mm_per_s": 1.37, "quadrupole_coupling_mm_per_s": -6.44, "Vzz_1e21_V_per_m2": 14.7, "asymmetry": 0.15, "Vzz_axis": "along a"}}}, "structure": {"cell": {"a": 3.33, "b": 17.499, "c": 6.825}, "sites": [["Pd", "4a", 0, 0.0382, 0], ["Pd", "4a", 0, 0.1781, 0.4019], ["Pd", "4a", 0, 0.3258, 0.5434], ["Pd", "4a", 0, 0.4093, 0.1827], ["Sb", "4a", 0, 0.4402, 0.8069], ["As", "4a", 0, 0.2065, 0.7756]], "relaxed_in": "r²SCAN", "starting_structure": "a calculated one from the Open Quantum Materials Database"}, "ground_state": {"method": "r²SCAN", "program": "dft", "energy_above_hull_meV_per_atom": 31, "magnetic_order": "none"}, "notes_on_the_results": {"notes": ["By Löwdin's projections, Sb's valence shell holds 1.55 s and 3.33 p electrons, of which the p orbital along the axis of Vzz holds 1.01 electrons, and the two across it 1.16 each on average. These counts move charge from anions to cations, so they compare only between sites with like neighbours, and to about 0.03 electron. In our tests an imbalance of under 0.2 electron followed the gradient poorly. In a few test crystals an s electron was worth about −19 mm/s of shift, and a p electron +1.", "The remaining notes are on the crystal's structure and ground state.", "Another structure of this formula, one from OQMD in space group Cmc2_1 too but with its atoms arranged differently, lies 30 meV per atom below the crystal."]}, "run_times": {"this_property": ["r²SCAN single point with electric field gradients (12 atoms, 960 k-points): 40 s on 16 vCPUs (Intel Xeon).", "r²SCAN single point with electric field gradients (12 atoms, 450 k-points): 1.8 min on 4 vCPUs (Intel Xeon).", "r²SCAN single point (12 atoms, 450 k-points): 2.6 min on 4 vCPUs (Intel Xeon).", "Together these used 28 vCPU-minutes."]}}